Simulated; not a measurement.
{"formula": "Cu2Al2Te3Se", "space_group": "C2", "property": "surface energy and band edges", "of": {"face": "(2 0 -1)", "terminations": ["Cu, with Se at 0.62 Å beneath it as cut", "Te, with Al at 0.62 Å beneath it as cut"]}, "method": {"name": "r²SCAN+rVV10 on a slab, with HSE06 for the band edges that are marked so", "program": "dft", "known_error": "In our tests on ten faces, ionisation energies were on average 0.4 eV off in HSE06 and 0.8 in r²SCAN, and up to 1.1 and 1.7 too low (MgO), and seven faces' affinities 0.3 and 0.4 eV off on average, and up to 0.9 and 1.2; the surface energy is untested."}, "notes": ["The cut breaks 7.7 Cu–Te (2.56 to 2.58 Å) and 2.6 Al–Se (2.43 Å) bonds per nm², for the two new faces together.", "The slab's two sides differ, so its energy and stress are their means, and any pair of numbers is in the order of the terminations.", "The slab is bare and stoichiometric. A learned potential (PET-OMat) chose its cut and starting positions, from which r²SCAN+rVV10 relaxed it, with its middle held. A reconstruction may have been missed.", "The values leave out spin–orbit coupling.", "The remaining notes are on the crystal's structure and ground state.", "r²SCAN+rVV10 puts Cu's and Ag's filled d levels too high, so such a compound's gap is typically 0.6 to 1.1 eV too narrow, and can close."], "caution": "Some of these results are doubtful; see the notes after them.", "structure": {"cell": {"a": 13.076, "b": 5.901, "c": 5.909, "beta": 116.39}, "sites": [["Cu", "4c", 0.1195, 0, 0.8569], ["Al", "4c", 0.1204, 0.474, 0.3827], ["Te", "2a", 0, 0.7421, 0], ["Te", "4c", 0.2498, 0.7359, 0.7594], ["Se", "2b", 0, 0.236, 0.5]], "relaxed_in": "r²SCAN+rVV10", "starting_structure": "a calculated one from the Open Quantum Materials Database", "slab": {"atoms": 32, "thickness_A": 21.0, "surface_cell": {"a": 5.9, "b": 7.21, "gamma": 65.9}}}, "values": {"mean_surface_energy_J_per_m2": 0.58, "ionisation_energy_eV": [5.02, 5.0], "electron_affinity_eV": [3.61, 3.58], "ionisation_energy_hse06_eV": [5.47, 5.44], "electron_affinity_hse06_eV": [3.42, 3.39], "mean_tensile_surface_stress_averaged_over_directions_N_per_m": -0.1, "outer_atoms_move_out_from_slab_middle_A": [{"Cu": -1.1}, {"Te": 0.05}]}, "ground_state": {"method": "r²SCAN+rVV10", "program": "dft", "energy_above_hull_meV_per_atom": 13, "magnetic_order": "none"}, "notes_on_the_results": {"notes": ["Relaxing forms new Cu–Cu bonds of 2.69 Å.", "It moves Cu atoms by up to 1.3 Å, so the values are of a face that has rearranged, and may no longer end as it was cut."]}, "run_times": {"this_property": ["The learned potential PET-OMat, first guess at the structure, which DFT may not use (8 atoms): 10 s on 4 vCPUs (Intel Xeon).", "The learned potential PET-OMat, screening and relaxations of candidate slabs, 3 runs (at most 128 atoms): from 38 s (1 face) to 3.4 min (15 faces) on 16 vCPUs, summing to 4.9 min.", "r²SCAN+rVV10 single point, 12 runs (12 k-points, cell with vacuum): from 18 s (24 atoms) to 31 s (32 atoms) on 16 vCPUs (AMD EPYC), summing to 4.9 min.", "r²SCAN+rVV10 single point, 7 runs: from 12 s (8 atoms, 60 k-points) to 44 s (24 atoms, 6 k-points, cell with vacuum) on 4 vCPUs (AMD EPYC), summing to 3.1 min.", "r²SCAN+rVV10 relaxation in a fixed cell, 8 runs (9 k-points, cell with vacuum): from 29 s (24 atoms, 5 steps) to 41 s (32 atoms, 5 steps) on 16 vCPUs (AMD EPYC), summing to 4.6 min.", "r²SCAN+rVV10 single point with band energies, 4 runs (32 atoms, 12 k-points, bands at 29 k-points, cell with vacuum): 65 to 73 s each on 16 vCPUs (AMD EPYC), summing to 4.7 min.", "r²SCAN+rVV10 single point with band energies, 2 runs (8 atoms, bands at 1 k-point): 9 s (32 k-points) and 13 s (75 k-points) on 4 vCPUs (AMD EPYC).", "HSE06 single point with band energies (8 atoms, 75 k-points, bands at 3 k-points): 38 s on 16 vCPUs (AMD EPYC).", "HSE06 single point, 4 runs (24 atoms, 6 k-points, cell with vacuum): 8.3 to 9.1 min each on 16 vCPUs (AMD EPYC), summing to 35 min.", "Together these used 15 vCPU-hours.", "These runs were for 4 cuts of its faces together."]}}